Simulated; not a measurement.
{"formula": "MgAu2", "space_group": "Cmcm", "property": "electric field gradients and quadrupole couplings", "method": {"name": "r²SCAN", "program": "dft", "known_error": "These runs use's own PAW data, which differ from the ground state's."}, "notes": ["The gradients are for atoms at rest. Vzz is the tensor's principal value of largest size. A coupling is the size of eQVzz/h, for the isotope's tabulated quadrupole moment Q (Stone, IAEA, INDC(NDS)-0833, 2021). A site's number counts its element's sites in the structure's order.", "Spin–orbit coupling is left out, which can move the gradients at and beside Au. In our tests it moved some heavy elements' by next to nothing, and Bi's in Bi₂Se₃ by over half."], "caution": "Some of these results are doubtful; see the notes after them.", "values": {"sites": {"Mg": {"Vzz_1e21_V_per_m2": -0.18, "asymmetry": 0.32, "isotope": "25Mg", "quadrupole_coupling_size_MHz": 0.877, "highest_NQR_line_MHz": 0.258}, "Au1": {"Vzz_1e21_V_per_m2": 12.6, "asymmetry": 0.69, "Vzz_axis": "along a", "isotope": "197Au", "quadrupole_coupling_size_MHz": 167, "highest_NQR_line_MHz": 89.8}, "Au2": {"Vzz_1e21_V_per_m2": 6.52, "asymmetry": 0.18, "Vzz_axis": "along b", "isotope": "197Au", "quadrupole_coupling_size_MHz": 86.2, "highest_NQR_line_MHz": 43.3}}}, "structure": {"cell": {"a": 3.898, "b": 12.835, "c": 4.171}, "sites": [["Mg", "4c", 0, 0.094, 0.25], ["Au", "4c", 0, 0.4255, 0.25], ["Au", "4c", 0, 0.7533, 0.25]], "relaxed_in": "r²SCAN", "starting_structure": "a calculated one from the Materials Project"}, "ground_state": {"method": "r²SCAN", "program": "dft", "energy_above_hull_meV_per_atom": 4, "magnetic_order": "none"}, "notes_on_the_results": {"notes": ["By Löwdin's projections in the DFT code, Au1's d orbitals hold 9.81 electrons, and dxy + dx²−y² − (dxz + dyz)/2 − dz² is −0.01, with z along the axis of Vzz; Au2's d orbitals hold 9.79 electrons, and dxy + dx²−y² − (dxz + dyz)/2 − dz² is −0.02, with z along the axis of Vzz. These counts move charge from anions to cations, so they compare only between sites with like neighbours, and to about 0.03 electron. A positive imbalance makes Vzz more positive, but uneven p orbitals, which aren't counted, often outweigh it.", "The gradient at Au1 and Au2 is less sure than the known error says. Those of linear gold(I) were 11 to 38% too small, and those of square-planar gold(III) up to 1.9 mm/s off, most of all where the measured one is near zero.", "At Mg, a coarser mesh of k-points may change the gradient by up to a quarter, or by 0.04 × 10²¹ V/m² where it is small."]}, "run_times": {"this_property": ["r²SCAN single point with electric field gradients (6 atoms, 3,822 k-points): 69 s on 4 vCPUs (Intel Xeon).", "r²SCAN single point with electric field gradients on a coarser k-mesh as a check (6 atoms, 1,920 k-points): 60 s on 4 vCPUs (Intel Xeon).", "r²SCAN single point (6 atoms, 864 k-points): 23 s on 4 vCPUs (AMD EPYC).", "Together these used 10 vCPU-minutes."]}}